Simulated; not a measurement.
{"formula": "CoAs3", "space_group": "Im-3", "property": "elastic stiffness", "method": {"name": "r²SCAN, from the stresses under strains of about 1% with the atoms relaxed, at 0 K", "program": "dft", "known_error": "In our tests of r²SCAN on semiconductors and insulators without moments, the bulk modulus was typically 6% from the measured one (167 crystals), and the shear modulus 4%, mostly too high (57)."}, "notes": ["The constants are the independent ones, in Voigt's notation.", "The first three moduli are a polycrystal's, as Hill's means of Reuss's and Voigt's bounds, and they give the sound speeds and the Debye temperature. The hydrostatic bulk modulus is a single crystal's, in the limit of zero pressure. The minimum conductivity is Cahill's estimate of what vibrations alone would carry in the same solid fully disordered, at high temperature, and isn't the crystal's.", "An elastically stable crystal can still have unstable vibrations."], "caution": "The crystal's structure or ground state is in some doubt; see the notes after the results.", "structure": {"cell": {"a": 8.2}, "sites": [["Co", "8c", 0.25, 0.25, 0.25], ["As", "24g", 0, 0.1507, 0.3417]], "relaxed_in": "r²SCAN", "starting_structure": "a measured one from the Crystallography Open Database"}, "values": {"bulk_modulus_GPa": 124, "shear_modulus_GPa": 97.1, "young_modulus_GPa": 231, "poisson_ratio": 0.19, "elastically_stable": true, "elastic_constants_GPa": {"C11": 271, "C12": 50.3, "C44": 89.2}, "density_g_per_cm3": 6.83, "hydrostatic_bulk_modulus_GPa": 124, "bulk_modulus_bounds_GPa": [124, 124], "shear_modulus_bounds_GPa": [96.6, 97.6], "universal_anisotropy_index": 0.05, "bulk_over_shear_modulus": 1.27, "young_moduli_along_x_y_z_GPa": [255, 255, 255], "linear_compressibilities_along_x_y_z_per_TPa": [2.69, 2.69, 2.69], "longitudinal_sound_speed_km_per_s": 6.09, "transverse_sound_speed_km_per_s": 3.77, "mean_sound_speed_km_per_s": 4.16, "debye_temperature_K": 479, "minimum_lattice_thermal_conductivity_W_per_m_K": 1.1}, "measured": ["Measured: bulk modulus 101 GPa (skutterudite).", "Measured: density 6.82 g/cm³ (skutterudite, 298 K, X-ray density).", "Measured: density 6.73 g/cm³ (skutterudite).", "Measured: density 6.79 g/cm³ (skutterudite)."], "ground_state": {"method": "r²SCAN", "program": "dft", "energy_above_hull_meV_per_atom": 0, "magnetic_order": "none"}, "notes_on_the_results": {"notes": ["The remaining notes are on the crystal's structure and ground state.", "In r²SCAN, a gap as narrow as this crystal's is often half the real one, or less."]}, "run_times": {"this_property": ["r²SCAN relaxation in a fixed cell for the elastic constants, 2 runs (16 atoms, 8×8×8 k-mesh, 4 steps): 87 to 92 s each on 16 vCPUs (AMD EPYC)."]}}